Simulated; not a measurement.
{"subject": "Diffusion of Ti along the coincidence interface of Ru(0001) with TiN(001)", "series": ["Solutes and the host's own atoms diffusing along the coincidence interface of Ru(0001) with TiN(001), in which the moving element changes", "Diffusion of Ti along interfaces of Ru (hcp), in which the liner or cap changes"], "method": "Plane-wave PAW r²SCAN in our DFT code, at a cutoff of 510 eV, with no spin–orbit coupling, zero-point energy, tunnelling or entropy. The periodic cell has 184 sites and one defect, 9.8 Å from its images. Its size is fixed, as are the atoms at its second interface, 12.9 Å away through the Ru and 8.6 Å on the other side. The perfect crystal's cell has 96 sites, and meshes that are about as dense. A learned potential proposed the defect's forms and the hops between them, some of several atoms at once, from 4.5 Å into the Ru, where heights are negative, to 1.0 Å beyond the interface. The guest wasn't tried on the sites of the TiN or inside that, where it may lie lower. An optimiser of ours then relaxed on r²SCAN's forces the forms that might be lowest, and the forms and saddles of the lowest routes, aiming at 0.03 eV/Å, on 4 k-points and with a Gaussian smearing of 0.25 eV. Those runs had no spin. It passed by those of the host's hops that the potential, corrected by the case's DFT results, put about 0.3 eV or more under their route's top. Hops in which atoms pass from site to site in a ring round the cell were left out. Each relaxed hop was traced from end to end, in steps that move no atom by more than about 1 Å, so a short one may have no points but its ends and its top. No frequencies were calculated. Each energy is a single point on 26 k-points, with a search for lower electronic states, extrapolated from a smearing of 0.15 eV. There the program solves a few k-points and interpolates to the rest, and the search's trials take a coarser mesh. The other methods are such single points on r²SCAN's deciding structures, on 26 k-points, scaled to their own volume of Ru: PBEsol (480 eV, lengths × 0.9954) and RPBE (480 eV, lengths × 1.0116). Lengths, charges and moments are r²SCAN's. A route is a chain of hops that carries Ti on without end, at least partly along the named direction, and its migration barrier is its highest point over that defect's lowest form. A guest and its vacancy or extra atom travel together, within about half the cell's width, so routes on which they part are left out. Each activation energy counts from the lowest state in its own cell, so where the interface binds the mover it can have a higher one than the crystal and still carry more. An activation energy adds the cost of forming that defect from the lowest state of Ti in the same cell, with the host's atoms taken from or given to the perfect crystal.", "known_errors": "In random cases without a gap, a second search, twice as hard and on another potential, changed the easiest direction's value by 0.03 eV on average (2% of the mean value), and by over 0.1 eV in 4 of 32, and the other direction's by 0.02 eV on average (1% of the mean value), and by over 0.1 eV in 3 of 32. In tests, mostly of metals' grain boundaries, a new search in a cell of about twice the area changed the easiest direction's value by 0.15 eV on average (8% of the mean value), and by over 0.1 eV in 7 of 12, and the other direction's by 0.13 eV on average (6% of the mean value), and by over 0.1 eV in 3 of 11. One ordered boundary or interface at 0 K isn't a real one, which is more disordered and has many routes.", "lab_check": "This sort missed its lab check, of activation energies along wires' interfaces. Differences between liners or caps were off by 0.39 eV, or 128% of their measured size. Real liners and caps are often amorphous, and ours are crystals.", "clean_interface": {"method": "r²SCAN", "surface_cells_of_wire_and_partner": [16, 11], "angle_between_their_shortest_lattice_vectors_deg": 4.3, "wire_strain_percent": 0, "partner_principal_strains_percent": [3.1, -0.2], "wire_thickness_A": 12.9, "partner_thickness_A": 8.6, "wire_atoms_in_a_full_layer": 16, "wire_atoms_added_at_the_interface": 0, "wires_outer_layers": [{"atoms": 16, "spacing_from_the_partners_first_layer_A": 2.24}], "pairs_across_the_interface": {"Ru-N": {"shortest_A": 2.16, "within_2.6_A": {"pairs_per_nm2": 9.9, "mean_A": 2.26}}, "Ru-Ti": {"shortest_A": 2.44, "within_3.67_A": {"pairs_per_nm2": 48.4, "mean_A": 3.01}}}, "work_of_separation_J_m2": 2.11, "work_of_parting_one_layer_within_the_wire_J_m2": 4.99, "found_by": "learned potentials' searches over translations and the number of the wire's atoms, with the lowest forms relaxed in r²SCAN. The orientation and termination were chosen, and the interface was kept sharp."}, "in_the_perfect_crystal": [{"defect": "Ti on a site", "searched": {"PET-MAD": {"starts": 5, "forms": 1}, "r²SCAN": {"forms": 1}}, "forms": [{"form": "A", "Ti": {"neighbours_A": {"Ru": [2.66, 2.66, 2.66, 2.66, 2.66, 2.66, 2.72, 2.73, 2.73, 2.73, 2.73, 2.73]}, "next_atom_beyond_those_A": 3.77, "Voronoi_volume_A3": 13.8, "from_the_nearest_Ru_site_A": 0.0, "Bader_charge_e": 1.46}, "over_the_lowest_form_eV": {"r²SCAN": 0.0}}], "lowest_form_over_the_lowest_state_of_Ti_here_eV": {"r²SCAN": 0.0, "PBEsol": 0.0, "RPBE": 0.0}}, {"defect": "Ti in place of Ru, with one Ru vacancy", "searched": {"PET-MAD": {"starts": 40, "forms": 15, "paths": 51}, "r²SCAN": {"forms": 9, "paths": 2, "further_tops_looked_at": 6}}, "forms": [{"form": "A", "Ti": {"neighbours_A": {"Ru": [2.61, 2.61, 2.65, 2.65, 2.72, 2.72, 2.72, 2.75, 2.75, 2.78, 2.78]}, "next_atom_beyond_those_A": 3.67, "Voronoi_volume_A3": 15.2, "from_the_nearest_Ru_site_A": 0.13, "Bader_charge_e": 1.45}, "emptiest_Ru_site_before_it_was_emptied": {"neighbours_A": {"Ru": [2.64, 2.64, 2.64, 2.64, 2.64, 2.64, 2.7, 2.7, 2.7, 2.7, 2.7, 2.7]}, "next_atom_beyond_those_A": 3.78, "Voronoi_volume_A3": 13.5}, "nearest_atom_to_that_site_now_A": 2.51, "Ti_to_that_A": 2.51, "over_the_lowest_form_eV": {"r²SCAN": 0.0}}, {"form": "B", "Ti": {"neighbours_A": {"Ru": [2.62, 2.62, 2.65, 2.67, 2.67, 2.7, 2.7, 2.71, 2.76, 2.8, 2.87]}, "next_atom_beyond_those_A": 3.66, "Voronoi_volume_A3": 15.2, "from_the_nearest_Ru_site_A": 0.13, "Bader_charge_e": 1.45}, "emptiest_Ru_site_before_it_was_emptied": {"neighbours_A": {"Ru": [2.64, 2.64, 2.64, 2.64, 2.64, 2.64, 2.7, 2.7, 2.7, 2.7, 2.7, 2.7]}, "next_atom_beyond_those_A": 3.78, "Voronoi_volume_A3": 13.5}, "nearest_atom_to_that_site_now_A": 2.58, "Ti_to_that_A": 2.58, "over_the_lowest_form_eV": {"r²SCAN": 0.07}}, {"form": "C", "Ti": {"neighbours_A": {"Ru": [2.66, 2.66, 2.66, 2.66, 2.67, 2.67, 2.72, 2.72, 2.72, 2.72, 2.72, 2.73]}, "next_atom_beyond_those_A": 3.77, "Voronoi_volume_A3": 13.8, "from_the_nearest_Ru_site_A": 0.0, "Bader_charge_e": 1.46}, "emptiest_Ru_site_before_it_was_emptied": {"neighbours_A": {"Ru": [2.64, 2.64, 2.64, 2.64, 2.64, 2.64, 2.7, 2.7, 2.7, 2.7, 2.7, 2.7]}, "next_atom_beyond_those_A": 3.78, "Voronoi_volume_A3": 13.5}, "nearest_atom_to_that_site_now_A": 2.6, "Ti_to_that_A": 6.58, "over_the_lowest_form_eV": {"r²SCAN": 0.07}}, {"form": "D", "Ti": {"neighbours_A": {"Ru": [2.66, 2.66, 2.66, 2.66, 2.66, 2.66, 2.71, 2.71, 2.72, 2.72, 2.74, 2.74]}, "next_atom_beyond_those_A": 3.77, "Voronoi_volume_A3": 13.8, "from_the_nearest_Ru_site_A": 0.01, "Bader_charge_e": 1.45}, "emptiest_Ru_site_before_it_was_emptied": {"neighbours_A": {"Ru": [2.64, 2.64, 2.64, 2.64, 2.64, 2.64, 2.7, 2.7, 2.7, 2.7, 2.7, 2.7]}, "next_atom_beyond_those_A": 3.78, "Voronoi_volume_A3": 13.5}, "nearest_atom_to_that_site_now_A": 2.61, "Ti_to_that_A": 4.69, "over_the_lowest_form_eV": {"r²SCAN": 0.08}}], "lowest_form_over_the_lowest_state_of_Ti_here_eV": {"r²SCAN": 2.77, "PBEsol": 2.97, "RPBE": 2.6}, "main_hops": [{"hop": 1, "between_forms": ["A", "A"], "atoms_that_move_A": [["Ti", 2.38]], "Ti_at_the_top": {"neighbours_A": {"Ru": [2.43, 2.44, 2.44, 2.44]}, "next_atom_beyond_those_A": 2.99, "Voronoi_volume_A3": 17.2, "Bader_charge_e": 1.43}, "top_over_its_two_ends_eV": {"r²SCAN": [0.69, 0.69]}, "top_over_the_lowest_form_eV": {"r²SCAN": 0.69}}, {"hop": 2, "between_forms": ["A", "B"], "atoms_that_move_A": [["Ru", 2.65]], "Ru_at_the_top": {"neighbours_A": {"Ti": [2.38], "Ru": [2.44, 2.48, 2.5]}, "next_atom_beyond_those_A": 2.92, "Voronoi_volume_A3": 17.2, "Bader_charge_e": -0.14}, "top_over_its_two_ends_eV": {"r²SCAN": [2.29, 2.22]}, "top_over_the_lowest_form_eV": {"r²SCAN": 2.29}}], "lowest_route_in_any_direction": {"hops_in_a_repeat": 6, "repeat_A": 4.26, "highest_hop": 2, "migration_barrier_eV": {"r²SCAN": 2.29, "PBEsol": 2.35, "RPBE": 2.13}}}, {"defect": "Ti as an interstitial, or on a site beside an interstitial Ru atom", "not_calculated": "The learned potential put this defect's forms, and any routes that it found, over 1 eV above another's."}], "at_the_interface": [{"defect": "Ti on a site", "searched": {"PET-MAD": {"starts": 48, "forms": 32}, "r²SCAN": {"forms": 7}}, "forms": [{"form": "A", "Ti": {"height_A": -0.98, "neighbours_A": {"N": [2.12]}, "next_atom_beyond_those_A": 2.63, "Voronoi_volume_A3": 14.1, "from_the_nearest_Ru_site_A": 0.1, "Bader_charge_e": 1.49}, "over_the_lowest_form_eV": {"r²SCAN": 0.0}}, {"form": "B", "Ti": {"height_A": -1.0, "neighbours_A": {"N": [2.17]}, "next_atom_beyond_those_A": 2.62, "Voronoi_volume_A3": 14.1, "from_the_nearest_Ru_site_A": 0.13, "Bader_charge_e": 1.48}, "over_the_lowest_form_eV": {"r²SCAN": 0.02}}, {"form": "C", "Ti": {"height_A": -0.99, "neighbours_A": {"N": [2.17], "Ru": [2.58, 2.65, 2.68, 2.69, 2.76, 2.79, 2.81, 2.82, 2.92], "Ti": [2.82]}, "next_atom_beyond_those_A": 3.0, "Voronoi_volume_A3": 13.9, "from_the_nearest_Ru_site_A": 0.15, "Bader_charge_e": 1.47}, "over_the_lowest_form_eV": {"r²SCAN": 0.08}}], "lowest_form_over_the_lowest_state_of_Ti_here_eV": {"r²SCAN": 0.0, "PBEsol": 0.0, "RPBE": 0.0}}, {"defect": "Ti in place of Ru, with one Ru vacancy", "searched": {"PET-MAD": {"starts": 320, "forms": 293, "paths": 507}, "r²SCAN": {"forms": 35, "paths": 17, "further_tops_looked_at": 17}}, "forms": [{"form": "A", "Ti": {"height_A": -1.03, "neighbours_A": {"N": [2.13], "Ru": [2.55, 2.64, 2.68, 2.69, 2.71, 2.8, 2.88], "Ti": [2.85]}, "next_atom_beyond_those_A": 2.95, "Voronoi_volume_A3": 14.9, "from_the_nearest_Ru_site_A": 0.27, "Bader_charge_e": 1.46}, "emptiest_Ru_site_before_it_was_emptied": {"height_A": -1.39, "neighbours_A": {"Ti": [2.45], "Ru": [2.51, 2.51, 2.52, 2.62, 2.63, 2.64, 2.67, 2.69, 2.71]}, "next_atom_beyond_those_A": 3.15, "Voronoi_volume_A3": 13.2}, "nearest_atom_to_that_site_now_A": 2.37, "Ti_to_that_A": 2.37, "over_the_lowest_form_eV": {"r²SCAN": 0.0}}, {"form": "B", "Ti": {"height_A": -1.04, "neighbours_A": {"N": [2.13]}, "next_atom_beyond_those_A": 2.56, "Voronoi_volume_A3": 15.0, "from_the_nearest_Ru_site_A": 0.2, "Bader_charge_e": 1.46}, "emptiest_Ru_site_before_it_was_emptied": {"height_A": -1.39, "neighbours_A": {"Ti": [2.44], "Ru": [2.49, 2.53, 2.53, 2.59, 2.63, 2.64, 2.67, 2.72, 2.72]}, "next_atom_beyond_those_A": 3.18, "Voronoi_volume_A3": 13.2}, "nearest_atom_to_that_site_now_A": 2.4, "Ti_to_that_A": 2.41, "over_the_lowest_form_eV": {"r²SCAN": 0.01}}, {"form": "C", "Ti": {"height_A": -1.01, "neighbours_A": {"N": [2.12]}, "next_atom_beyond_those_A": 2.59, "Voronoi_volume_A3": 14.9, "from_the_nearest_Ru_site_A": 0.14, "Bader_charge_e": 1.46}, "emptiest_Ru_site_before_it_was_emptied": {"height_A": -1.39, "neighbours_A": {"Ti": [2.45], "Ru": [2.51, 2.51, 2.52, 2.62, 2.63, 2.64, 2.67, 2.69, 2.71]}, "next_atom_beyond_those_A": 3.15, "Voronoi_volume_A3": 13.2}, "nearest_atom_to_that_site_now_A": 2.37, "Ti_to_that_A": 2.64, "over_the_lowest_form_eV": {"r²SCAN": 0.07}}, {"form": "D", "Ti": {"height_A": -1.13, "neighbours_A": {"N": [2.26], "Ru": [2.48, 2.56, 2.65, 2.7, 2.72, 2.78, 2.8], "Ti": [2.7]}, "next_atom_beyond_those_A": 2.99, "Voronoi_volume_A3": 14.5, "from_the_nearest_Ru_site_A": 0.18, "Bader_charge_e": 1.39}, "emptiest_Ru_site_before_it_was_emptied": {"height_A": -1.39, "neighbours_A": {"Ti": [2.44], "Ru": [2.49, 2.53, 2.53, 2.59, 2.63, 2.64, 2.67, 2.72, 2.72]}, "next_atom_beyond_those_A": 3.18, "Voronoi_volume_A3": 13.2}, "nearest_atom_to_that_site_now_A": 2.35, "Ti_to_that_A": 2.47, "over_the_lowest_form_eV": {"r²SCAN": 0.43}}, {"form": "E", "Ti": {"height_A": -3.27, "neighbours_A": {"Ru": [2.46, 2.53, 2.65, 2.66, 2.66, 2.66, 2.67, 2.7, 2.73, 2.75, 2.75]}, "next_atom_beyond_those_A": 3.69, "Voronoi_volume_A3": 14.0, "from_the_nearest_Ru_site_A": 0.16, "Bader_charge_e": 1.43}, "emptiest_Ru_site_before_it_was_emptied": {"height_A": -1.11, "neighbours_A": {"N": [2.37], "Ru": [2.54, 2.63, 2.65, 2.68, 2.68, 2.68, 2.68, 2.75, 2.89], "Ti": [2.57, 3.01]}, "next_atom_beyond_those_A": 3.19, "Voronoi_volume_A3": 13.4}, "nearest_atom_to_that_site_now_A": 2.09, "Ti_to_that_A": 2.53, "over_the_lowest_form_eV": {"r²SCAN": 1.16}}, {"form": "F", "Ti": {"height_A": -1.08, "neighbours_A": {"N": [2.27], "Ru": [2.48, 2.49, 2.65, 2.66, 2.7, 2.74, 2.78, 2.9], "Ti": [2.71]}, "next_atom_beyond_those_A": 3.01, "Voronoi_volume_A3": 13.8, "from_the_nearest_Ru_site_A": 0.08, "Bader_charge_e": 1.39}, "emptiest_Ru_site_before_it_was_emptied": {"height_A": -3.38, "neighbours_A": {"Ru": [2.53, 2.57, 2.57, 2.59, 2.59, 2.68, 2.69, 2.7, 2.71, 2.71, 2.73, 2.76]}, "next_atom_beyond_those_A": 3.71, "Voronoi_volume_A3": 13.1}, "nearest_atom_to_that_site_now_A": 2.22, "Ti_to_that_A": 2.68, "over_the_lowest_form_eV": {"r²SCAN": 1.76}}], "lowest_form_over_the_lowest_state_of_Ti_here_eV": {"r²SCAN": 0.57, "PBEsol": 0.62, "RPBE": 0.52}, "main_hops": [{"hop": 1, "between_forms": ["one that isn't listed", "one that isn't listed"], "atoms_that_move_A": [["Ti", 2.62]], "Ti_at_the_top": {"height_A": -3.33, "neighbours_A": {"Ru": [2.27, 2.31, 2.43, 2.65, 2.76, 2.79]}, "next_atom_beyond_those_A": 2.95, "Voronoi_volume_A3": 16.1, "Bader_charge_e": 1.43}, "top_over_the_lowest_form_eV": {"r²SCAN": 2.6}}, {"hop": 2, "between_forms": ["F", "E"], "atoms_that_move_A": [["Ti", 2.54]], "Ti_at_the_top": {"height_A": -2.21, "neighbours_A": {"Ru": [2.33, 2.36, 2.38, 2.4]}, "next_atom_beyond_those_A": 2.91, "Voronoi_volume_A3": 16.5, "Bader_charge_e": 1.37}, "top_over_its_two_ends_eV": {"r²SCAN": [0.86, 1.47]}, "top_over_the_lowest_form_eV": {"r²SCAN": 2.63}}, {"hop": 3, "between_forms": ["F", "D"], "atoms_that_move_A": [["Ru", 2.19]], "Ru_at_the_top": {"height_A": -2.28, "neighbours_A": {"Ru": [2.38, 2.44, 2.44], "Ti": [2.39]}, "next_atom_beyond_those_A": 2.8, "Voronoi_volume_A3": 16.1, "Bader_charge_e": -0.3}, "top_over_its_two_ends_eV": {"r²SCAN": [0.95, 2.28]}, "top_over_the_lowest_form_eV": {"r²SCAN": 2.71}}], "lowest_route_along_[2-1-10]": {"hops_in_a_repeat": 19, "repeat_A": {"[2-1-10]": 2.7, "[01-10]": 9.37}, "highest_hop": 3, "migration_barrier_eV": {"r²SCAN": 2.71, "PBEsol": 2.8, "RPBE": 2.52}}, "lowest_route_along_[01-10]": {"hops_in_a_repeat": 19, "repeat_A": {"[2-1-10]": 2.7, "[01-10]": 9.37}, "highest_hop": 3, "migration_barrier_eV": {"r²SCAN": 2.71, "PBEsol": 2.8, "RPBE": 2.52}}}, {"defect": "Ti as an interstitial, or on a site beside an interstitial Ru atom", "not_calculated": "The learned potential put this defect's forms, and any routes that it found, over 1 eV above another's."}], "result": {"in the perfect crystal": {"carried_in_r²SCAN_by": "Ti in place of Ru, with one Ru vacancy", "activation_energy_eV": {"r²SCAN": 5.06, "PBEsol": 5.33, "RPBE": 4.73}}, "along [2-1-10]": {"carried_in_r²SCAN_by": "Ti in place of Ru, with one Ru vacancy", "activation_energy_eV": {"r²SCAN": 3.28, "PBEsol": 3.41, "RPBE": 3.05}}, "along [01-10]": {"carried_in_r²SCAN_by": "Ti in place of Ru, with one Ru vacancy", "activation_energy_eV": {"r²SCAN": 3.28, "PBEsol": 3.41, "RPBE": 3.05}}, "segregation_energy_eV_negative_if_bound": {"r²SCAN": -0.72, "PBEsol": -0.8, "RPBE": -0.72}, "easiest_top_over_the_lowest_state_in_the_perfect_crystal_eV": {"r²SCAN": 2.56, "PBEsol": 2.61, "RPBE": 2.32}, "easiest_direction_less_the_perfect_crystal_eV": {"r²SCAN": -1.78, "PBEsol": -1.91, "RPBE": -1.68}, "agreement": "The methods agree on the sign. In r²SCAN, PBEsol and RPBE the activation energy is lower along the interface. They span 0.23 eV, or 12% of the largest.", "with_the_segregation_energy_counted": {"about": "That difference plus the segregation energy is the change in the activation energy of the flux of Ti, while it's dilute and in equilibrium with the perfect crystal. A strongly bound one soon fills its sites, and then gains less.", "easiest_direction_less_the_perfect_crystal_eV": {"r²SCAN": -2.5, "PBEsol": -2.71, "RPBE": -2.41}, "agreement": "The methods agree on the sign. In r²SCAN, PBEsol and RPBE that flux has a lower activation energy along the interface. They span 0.30 eV, or 11% of the largest."}, "second_code": "On the same structures and the relaxations' k-points, r²SCAN gives the easiest route a migration barrier of 2.71 eV in our DFT code and 2.71 eV in VASP, 0% apart.", "log10_rates": {"about": "The common logarithm of (kT/h) exp(−E/kT), per second, with that activation energy as E. The prefactor is assumed, and entropies and correlation are left out, so it may be off by a few powers of ten.", "at_100_C": {"easiest direction": {"r²SCAN": -31.4, "PBEsol": -33.2, "RPBE": -28.3, "spread": 4.9}, "perfect crystal": {"r²SCAN": -55.4, "PBEsol": -59.1, "RPBE": -51.0, "spread": 8.1}}, "at_400_C": {"easiest direction": {"r²SCAN": -11.4, "PBEsol": -12.4, "RPBE": -9.7, "spread": 2.7}, "perfect crystal": {"r²SCAN": -24.7, "PBEsol": -26.8, "RPBE": -22.3, "spread": 4.5}}}}, "structures": {"of": "Ti in place of Ru, with one Ru vacancy, at the interface, relaxed in r²SCAN", "cell_A": [[-2.7043, 9.368, 0.0], [-10.8172, 0.0, 0.0], [-0.429, -0.5017, 21.4518]], "interface_at_z_A": 10.73, "symbols": "Ti N Ti N Ti N Ti N Ti N Ti N Ti N Ti N Ti N Ti N Ti N Ru Ru Ru Ru Ru Ru Ru Ru Ru Ru Ru Ru Ru Ru Ru Ru Ti N Ti N Ti N Ti N Ti N Ti N Ti N Ti N Ti N Ti N Ti N Ti N Ti N Ti N Ti N Ti N Ti N Ti N Ti N Ti N Ti N Ti N Ti N Ti N Ti N Ti N Ti N Ti N Ti N Ti N Ti N Ti N Ti N Ru Ru Ru Ru Ru Ru Ru Ru Ru Ru Ru Ru Ru Ru Ru Ru Ru Ru Ru Ru Ru Ru Ru Ru Ru Ru Ru Ru Ru Ru Ru Ru Ru Ru Ru Ru Ru Ru Ru Ru Ru Ru Ru Ru Ru Ru Ru Ru Ru Ru Ru Ru Ru Ru Ru Ru Ru Ru Ru Ru Ru Ru Ru Ru Ru Ru Ru Ru Ru Ru Ru Ru Ru Ru Ru Ru Ru Ru Ti", "lowest_form_A": [[7.96, -3.87, 18.14], [10.02, -4.31, 18.15], [10.36, -2.06, 18.19], [1.72, -2.54, 18.2], [9.64, -6.42, 18.14], [11.72, -6.84, 18.18], [1.25, -4.62, 18.24], [3.47, -5.07, 18.18], [3.83, -2.99, 18.15], [5.86, -3.33, 18.13], [11.35, -8.9, 18.15], [2.63, -9.38, 18.21], [3.11, -7.28, 18.24], [5.17, -7.6, 18.15], [5.55, -5.48, 18.12], [7.59, -5.95, 18.1], [2.13, -0.48, 18.2], [4.16, -0.77, 18.13], [7.23, -8.03, 18.11], [9.32, -8.57, 18.14], [6.25, -1.27, 18.12], [8.32, -1.77, 18.13], [4.21, -9.48, 20.6], [2.86, -7.13, 20.67], [1.54, -4.8, 20.66], [0.24, -2.45, 20.57], [6.92, -9.58, 20.25], [5.55, -7.2, 20.24], [4.14, -4.85, 20.28], [2.8, -2.48, 20.44], [9.62, -9.33, 20.28], [8.22, -7.12, 20.42], [6.9, -4.86, 20.42], [5.57, -2.59, 20.28], [12.5, -9.46, 20.39], [11.12, -7.08, 20.3], [9.69, -4.71, 20.25], [8.29, -2.31, 20.24], [1.67, -2.6, 11.9], [3.72, -3.03, 11.86], [4.08, -0.81, 11.81], [6.26, -1.25, 11.78], [3.34, -5.16, 11.92], [5.44, -5.57, 11.78], [5.77, -3.4, 11.75], [7.99, -3.83, 11.78], [8.35, -1.75, 11.84], [10.39, -2.07, 11.86], [5.1, -7.68, 11.89], [7.18, -8.09, 11.75], [7.61, -5.98, 11.73], [9.69, -6.32, 11.81], [10.08, -4.24, 11.86], [1.31, -4.68, 11.87], [9.37, -8.57, 11.81], [11.41, -8.86, 11.86], [11.75, -6.76, 11.86], [3.05, -7.3, 11.88], [2.65, -9.36, 11.85], [2.03, -0.5, 11.88], [3.77, -2.99, 13.95], [5.86, -3.41, 13.89], [6.22, -1.29, 13.91], [8.32, -1.7, 13.93], [5.5, -5.52, 13.9], [7.58, -5.96, 13.83], [7.95, -3.85, 13.89], [10.04, -4.25, 13.95], [10.4, -2.09, 13.97], [1.68, -2.56, 13.97], [7.22, -8.07, 13.9], [9.3, -8.51, 13.9], [9.66, -6.38, 13.91], [11.76, -6.8, 13.97], [1.31, -4.68, 13.99], [3.4, -5.12, 13.97], [11.39, -8.91, 13.95], [2.66, -9.37, 13.96], [3.03, -7.27, 13.98], [5.13, -7.67, 13.95], [2.05, -0.46, 13.97], [4.14, -0.85, 13.92], [5.87, -3.37, 16.01], [7.95, -3.83, 16.02], [8.32, -1.73, 16.04], [10.42, -2.13, 16.08], [7.59, -5.95, 15.99], [9.67, -6.39, 16.03], [10.04, -4.26, 16.05], [1.32, -4.68, 16.11], [1.69, -2.56, 16.08], [3.78, -2.97, 16.06], [9.31, -8.54, 16.01], [11.4, -8.94, 16.06], [11.77, -6.78, 16.09], [3.04, -7.23, 16.1], [3.41, -5.13, 16.08], [5.5, -5.52, 16.03], [2.67, -9.35, 16.08], [2.05, -0.42, 16.08], [5.13, -7.65, 16.05], [7.22, -8.08, 16.02], [4.15, -0.81, 16.03], [6.23, -1.27, 16.02], [3.31, -8.18, 1.21], [1.94, -5.85, 1.21], [11.41, -3.5, 1.16], [10.07, -1.16, 1.06], [6.06, -8.2, 1.07], [4.7, -5.83, 1.13], [3.35, -3.49, 1.15], [1.97, -1.15, 1.19], [8.74, -8.19, 0.99], [7.38, -5.86, 1.06], [6.03, -3.53, 1.02], [4.69, -1.19, 1.0], [11.45, -8.19, 1.03], [10.09, -5.83, 1.04], [8.74, -3.47, 1.01], [7.38, -1.14, 0.96], [4.69, -8.95, 3.26], [3.34, -6.61, 3.28], [1.98, -4.27, 3.27], [0.61, -1.93, 3.27], [7.4, -8.97, 3.18], [6.04, -6.63, 3.2], [4.69, -4.28, 3.22], [3.34, -1.93, 3.23], [10.1, -8.97, 3.17], [8.75, -6.62, 3.18], [7.4, -4.28, 3.19], [6.05, -1.93, 3.16], [12.78, -8.98, 3.24], [11.42, -6.64, 3.22], [10.07, -4.29, 3.22], [8.73, -1.94, 3.18], [3.33, -8.18, 5.4], [1.97, -5.83, 5.38], [11.44, -3.49, 5.4], [10.1, -1.15, 5.4], [6.03, -8.18, 5.35], [4.69, -5.84, 5.38], [3.33, -3.48, 5.36], [1.97, -1.13, 5.4], [8.76, -8.17, 5.31], [7.4, -5.84, 5.31], [6.06, -3.51, 5.3], [4.68, -1.15, 5.31], [11.47, -8.18, 5.4], [10.11, -5.83, 5.38], [8.76, -3.48, 5.37], [7.42, -1.13, 5.32], [4.69, -8.89, 7.6], [3.35, -6.58, 7.53], [2.02, -4.25, 7.52], [0.65, -1.92, 7.59], [7.4, -8.96, 7.39], [6.09, -6.61, 7.44], [4.7, -4.27, 7.43], [3.32, -1.92, 7.5], [10.14, -8.95, 7.47], [8.74, -6.57, 7.44], [7.42, -4.34, 7.43], [6.06, -1.91, 7.32], [12.84, -8.99, 7.61], [11.45, -6.64, 7.53], [10.09, -4.29, 7.54], [8.73, -1.94, 7.53], [3.45, -7.88, 9.79], [1.95, -5.79, 9.56], [11.55, -3.52, 9.61], [10.09, -1.38, 9.75], [6.22, -8.13, 9.62], [3.4, -3.44, 9.78], [2.02, -1.0, 9.78], [8.74, -8.16, 9.41], [6.1, -3.42, 9.35], [4.75, -1.18, 9.42], [11.5, -8.32, 9.77], [10.06, -5.92, 9.71], [8.62, -3.6, 9.69], [7.28, -1.11, 9.58], [5.03, -5.71, 9.69]], "top_of_the_easiest_route_A": [[7.96, -3.87, 18.14], [10.02, -4.31, 18.15], [10.36, -2.06, 18.19], [1.72, -2.54, 18.2], [9.64, -6.42, 18.14], [11.72, -6.84, 18.18], [1.25, -4.62, 18.24], [3.47, -5.07, 18.18], [3.83, -2.99, 18.15], [5.86, -3.33, 18.13], [11.35, -8.9, 18.15], [2.63, -9.38, 18.21], [3.11, -7.28, 18.24], [5.17, -7.6, 18.15], [5.55, -5.48, 18.12], [7.59, -5.95, 18.1], [2.13, -0.48, 18.2], [4.16, -0.77, 18.13], [7.23, -8.03, 18.11], [9.32, -8.57, 18.14], [6.25, -1.27, 18.12], [8.32, -1.77, 18.13], [4.21, -9.48, 20.6], [2.86, -7.13, 20.67], [1.54, -4.8, 20.66], [0.24, -2.45, 20.57], [6.92, -9.58, 20.25], [5.55, -7.2, 20.24], [4.14, -4.85, 20.28], [2.8, -2.48, 20.44], [9.62, -9.33, 20.28], [8.22, -7.12, 20.42], [6.9, -4.86, 20.42], [5.57, -2.59, 20.28], [12.5, -9.46, 20.39], [11.12, -7.08, 20.3], [9.69, -4.71, 20.25], [8.29, -2.31, 20.24], [1.72, -2.6, 11.88], [3.81, -3.02, 11.79], [4.11, -0.76, 11.77], [6.39, -1.25, 11.77], [3.39, -5.11, 11.86], [5.48, -5.52, 11.75], [5.88, -3.44, 11.53], [8.01, -3.79, 11.81], [8.43, -1.76, 11.98], [10.44, -2.07, 11.85], [5.13, -7.62, 11.84], [7.25, -8.06, 11.82], [7.69, -5.97, 11.79], [9.74, -6.32, 11.86], [10.1, -4.22, 11.85], [1.36, -4.68, 11.88], [9.38, -8.45, 11.87], [11.43, -8.85, 11.88], [11.8, -6.75, 11.88], [3.08, -7.29, 11.86], [2.69, -9.36, 11.87], [2.08, -0.48, 11.86], [3.83, -2.97, 13.91], [5.89, -3.39, 13.83], [6.26, -1.29, 13.86], [8.35, -1.69, 13.98], [5.52, -5.48, 13.89], [7.6, -5.94, 13.89], [7.96, -3.84, 13.92], [10.07, -4.24, 13.95], [10.46, -2.1, 13.98], [1.72, -2.55, 13.96], [7.23, -8.07, 13.93], [9.33, -8.5, 13.93], [9.71, -6.35, 13.96], [11.8, -6.79, 13.97], [1.35, -4.67, 13.98], [3.44, -5.1, 13.95], [11.42, -8.9, 13.96], [2.7, -9.36, 13.96], [3.07, -7.26, 13.97], [5.15, -7.65, 13.93], [2.08, -0.45, 13.95], [4.18, -0.84, 13.9], [5.88, -3.36, 16.02], [7.96, -3.83, 16.03], [8.34, -1.72, 16.03], [10.44, -2.12, 16.09], [7.6, -5.95, 16.0], [9.69, -6.38, 16.05], [10.06, -4.25, 16.06], [1.34, -4.68, 16.11], [1.71, -2.56, 16.07], [3.8, -2.96, 16.04], [9.32, -8.54, 16.02], [11.41, -8.93, 16.06], [11.79, -6.78, 16.09], [3.05, -7.22, 16.1], [3.42, -5.11, 16.08], [5.51, -5.51, 16.02], [2.69, -9.35, 16.08], [2.07, -0.41, 16.08], [5.14, -7.64, 16.04], [7.23, -8.07, 16.03], [4.16, -0.81, 16.02], [6.24, -1.27, 16.03], [3.29, -8.19, 1.2], [1.92, -5.86, 1.2], [11.39, -3.51, 1.15], [10.05, -1.17, 1.06], [6.04, -8.21, 1.07], [4.68, -5.84, 1.12], [3.33, -3.49, 1.17], [1.96, -1.16, 1.19], [8.72, -8.2, 1.0], [7.35, -5.87, 1.04], [6.01, -3.53, 1.02], [4.68, -1.2, 1.0], [11.43, -8.2, 1.02], [10.07, -5.84, 1.04], [8.71, -3.48, 1.03], [7.35, -1.15, 0.96], [4.64, -8.97, 3.25], [3.29, -6.62, 3.26], [1.94, -4.28, 3.26], [0.57, -1.95, 3.25], [7.37, -8.99, 3.17], [6.01, -6.65, 3.18], [4.67, -4.29, 3.22], [3.31, -1.94, 3.24], [10.06, -8.99, 3.18], [8.72, -6.64, 3.18], [7.36, -4.28, 3.19], [6.02, -1.95, 3.2], [12.74, -8.99, 3.24], [11.38, -6.66, 3.21], [10.04, -4.3, 3.19], [8.68, -1.94, 3.19], [3.26, -8.19, 5.39], [1.91, -5.86, 5.37], [11.39, -3.51, 5.37], [10.04, -1.16, 5.39], [5.97, -8.2, 5.32], [4.63, -5.86, 5.35], [3.28, -3.5, 5.37], [1.91, -1.16, 5.38], [8.71, -8.21, 5.3], [7.35, -5.88, 5.26], [5.99, -3.48, 5.36], [4.67, -1.2, 5.34], [11.41, -8.2, 5.38], [10.07, -5.85, 5.35], [8.72, -3.49, 5.33], [7.33, -1.18, 5.35], [4.59, -8.94, 7.53], [3.28, -6.59, 7.54], [1.94, -4.26, 7.51], [0.57, -1.93, 7.57], [7.32, -8.94, 7.35], [5.97, -6.65, 7.38], [4.59, -4.34, 7.43], [3.23, -1.94, 7.47], [10.02, -8.99, 7.5], [8.72, -6.62, 7.4], [7.44, -4.36, 7.31], [12.73, -8.99, 7.61], [11.38, -6.69, 7.56], [10.04, -4.29, 7.52], [8.61, -1.97, 7.55], [3.32, -7.98, 9.75], [1.97, -5.73, 9.59], [11.48, -3.48, 9.59], [10.04, -1.3, 9.72], [6.02, -8.14, 9.48], [4.74, -5.76, 9.68], [3.34, -3.39, 9.71], [1.93, -1.03, 9.77], [8.55, -8.1, 9.46], [7.31, -5.84, 9.35], [6.06, -2.69, 8.45], [4.62, -1.04, 9.37], [11.41, -8.3, 9.75], [10.01, -5.92, 9.76], [8.44, -3.53, 9.7], [7.21, -1.05, 9.75]]}, "run_times": ["search for forms and paths on the learned potential PET-MAD, 18 runs (95 to 184 atoms): 2 to 3,744 s each on 8 vCPUs (AMD EPYC, Intel Xeon).", "search for forms and paths on the learned potential PET-MAD, 2 runs (183 to 185 atoms): 4,925 to 13,700 s each on 16 vCPUs (AMD EPYC).", "force constants on the learned potential PET-MAD, from which DFT's optimiser starts, 18 runs (183 to 184 atoms): 53 to 345 s each on 8 vCPUs (AMD EPYC, Intel Xeon).", "r²SCAN relaxations of forms, paths and saddles in our DFT code, 19 runs (183 to 184 atoms): 22 to 227 s each on one H100.", "r²SCAN single point, with a search for lower electronic states, in our DFT code, 12 runs (183 to 184 atoms): 49 to 71 s each on one H100.", "PBEsol stresses of the perfect crystal, for its lattice, in our DFT code (2 atoms): 13 s on 16 vCPUs (AMD EPYC).", "PBEsol single point, with a search for lower electronic states, in our DFT code, 5 runs (183 to 184 atoms): 30 to 36 s each on one H100.", "RPBE stresses of the perfect crystal, for its lattice, in our DFT code (2 atoms): 13 s on 16 vCPUs (AMD EPYC).", "RPBE single point, with a search for lower electronic states, in our DFT code, 5 runs (183 to 184 atoms): 31 to 44 s each on one H100.", "r²SCAN single point, with a search for lower electronic states, in our DFT code (184 atoms): 46 s on one H200.", "PBEsol single point, with a search for lower electronic states, in our DFT code (184 atoms): 31 s on one H200.", "RPBE single point, with a search for lower electronic states, in our DFT code (184 atoms): 31 s on one H200.", "r²SCAN relaxations of forms, paths and saddles in our DFT code, 12 runs (95 to 96 atoms): 220 to 1,265 s each on 8 vCPUs (AMD EPYC, Intel Xeon).", "r²SCAN single point, with a search for lower electronic states, in our DFT code, 8 runs (95 to 96 atoms): 584 to 3,179 s each on 8 vCPUs (AMD EPYC, AMD EPYC 9755, Intel Xeon).", "PBEsol single point, with a search for lower electronic states, in our DFT code, 4 runs (95 to 96 atoms): 355 to 676 s each on 8 vCPUs (AMD EPYC, AMD EPYC 9755).", "RPBE single point, with a search for lower electronic states, in our DFT code, 4 runs (95 to 96 atoms): 338 to 767 s each on 8 vCPUs (AMD EPYC, AMD EPYC 9755)."]}